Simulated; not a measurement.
{"compound": "Ti2(C11H17)2F6", "formula": "C22H34F6Ti2", "g_per_mol": 508.2, "ligands_with_charges_guessed_from_their_bond_lengths": {"C11H17": "CCc1c(C)c(C)[c-](C)c1C, bound by 5 C", "F": "[F-], bound 4 by 1 F, 2 by 1 F to 2 metal atoms"}, "crystal": "The start is a measured structure (at 150 K, Perdih et al., 2006, doi:10.1021/ic060714w; COD 4332701). As it's used here, it's in P2_1/c and is made of molecules, with 8 C22H34F6Ti2 in a primitive cell.", "method": "Plane-wave PAW DFT in VASP 6.6.1, at 520 eV, without spin–orbit coupling. rev-vdW-DF2 relaxed the crystal, with its cell and in its starting symmetry unless a mode at Γ proved clearly unstable, and the free molecule. r²SCAN-D4, r²SCAN+rVV10 and, in all but the dearest crystals, PBE0-D4 are single points on those structures. The compound is taken to stay this crystal and to evaporate whole: melting, other crystal forms, the loss of a ligand and decomposition weren't calculated, so a value doesn't show that it can be sublimed. Each molecule is in a cube that keeps it over 9 Å from its images, with a dipole correction. The crystal's k-mesh is 1×1×1 for its energies, in a primitive cell of 16.3×16.5×17.1 Å, and repeats over at least 10.5 Å for its relaxation. PBE0's exact exchange is cut off at 7 Å in both phases. No other size of molecule was tried in the vapour. Its vibrations weren't calculated, so it has no vapour pressure, and the crystal's stability is untested.", "known_errors": ["In a check against measurements, rev-vdW-DF2 met our marks for enthalpies and temperatures, but missed our mark for changes between like compounds. They're mostly halides, carbonyls, cyclopentadienyls and β-diketonates, with no amide or alkoxide. Some vibrations, single points and gases' shapes were redone after its first scores.", "On 69 measured crystals the enthalpy's mean error was 13% in rev-vdW-DF2, 13% in r²SCAN-D4, 19% in r²SCAN+rVV10 and 11% in PBE0-D4, with biases of +8%, +3%, +17% and +3%. Part of that is the measurements', as two of one compound differ by 13% on average, in the 39 that have several. In rev-vdW-DF2 the change between 92 like pairs was off by 14 kJ/mol (81% of its mean size), with the right sign in 40 of the 53 changes of 10 kJ/mol or more.", "On 29, the kelvins at which a measured pressure is reached were off by 8%, 12%, 8% and 12%, in that order of methods, and the pressures by a mean 1.0, 1.6, 1.0 and 1.7 powers of ten. For the 16 metal-organics, hypothetical packings included, log10 of the calculated pressure over the measured one averaged +1.2, +1.9, +0.1 and +2.4, and 9 M(acac)3's entropies of sublimation were 12 to 20% too high, which r²SCAN+rVV10's high enthalpies offset.", "Hypothetical packings were off by 24% in 25 enthalpies and 15% in 6 temperatures, in rev-vdW-DF2. The worst temperature, ZrBr4's, was off by -44%.", "A second DFT program, our DFT code, repeated 44 early crystals' static energies on the same structures. It differed by a mean 1.5% in r²SCAN+rVV10, but was always lower in rev-vdW-DF2: by 4 to 7% for compounds with carbon, and by up to 18% for halides.", "In small crystals, 680 eV (six tested) or finer grids (five) moved the static energies by 0.6% at most. Another 3 Å on the least vacuum and the mesh's least repeat (eleven) moved them by up to 0.3%, or 2% in SbI3. A larger cell for the vibrations moved six crystals' entropies by up to 1.6%, and their lowest optical modes by up to 7%, but in 39 whose first cell had forces of over 0.04 eV/Å it moved the entropy by up to 6%, and in 17 of those a low mode by 10 to 58%. ", "For a random 30 early molecules of over 35 atoms, a longer search of the gas's shapes, from another seed, gained at most 0.6 kJ/mol (0.3% of the static energy). "], "spin": {"net_unpaired_electrons": "0", "about": "No other spin of the crystal's own molecule was calculated. The monomer's spin was chosen separately."}, "sublimation": [{"change": "Ti2(C11H17)2F6, crystal → Ti2(C11H17)2F6, gas", "static_energy_kJ_per_mol": {"rev-vdW-DF2": 156.8, "r²SCAN-D4": 138.4, "r²SCAN+rVV10": 165.6, "PBE0-D4": 129.2, "range": "36.4 kJ/mol, 25% of their mean size"}, "enthalpy_at_298_K_kJ_per_mol_guessed_as_2RT_less": {"rev-vdW-DF2": 151.8, "r²SCAN-D4": 133.4, "r²SCAN+rVV10": 160.6, "PBE0-D4": 124.3, "range": "36.3 kJ/mol, 25% of their mean size"}}, {"change": "1/2 Ti2(C11H17)2F6, crystal → TiC11F3H17 (the monomer), gas", "static_energy_kJ_per_mol": {"rev-vdW-DF2": 106.2, "r²SCAN-D4": 106.5, "r²SCAN+rVV10": 125.1, "PBE0-D4": 91.5, "range": "33.6 kJ/mol, 31% of their mean size"}, "enthalpy_at_298_K_kJ_per_mol_guessed_as_2RT_less": {"rev-vdW-DF2": 101.2, "r²SCAN-D4": 101.6, "r²SCAN+rVV10": 120.1, "PBE0-D4": 86.5, "range": "33.6 kJ/mol, 33% of their mean size"}}], "parts_of_the_first_static_energy_kJ_per_mol": {"parting_the_rigid_molecules_in_rev-vdW-DF2": 164.2, "their_relaxing_in_the_gas_in_rev-vdW-DF2": -7.4, "the_D4_term_of_r²SCAN-D4": 84.7, "the_D4_term_of_PBE0-D4": 134.0}, "in_rev-vdW-DF2": {"mean_bonds_Å": {"measured": {"Ti–F": 1.916, "Ti–C": 2.35, "Ti to Ti (bridged, and perhaps no bond)": 3.303}, "relaxed_crystal": {"Ti–F": 1.934, "Ti–C": 2.365, "Ti to Ti (bridged, and perhaps no bond)": 3.321}, "gas": {"Ti–F": 1.929, "Ti–C": 2.368, "Ti to Ti (bridged, and perhaps no bond)": 3.328}}, "crystal": {"density_g_per_cm3": 1.467, "short_contacts_between_molecules_Å": {"F···H": 2.26, "C···H": 2.6, "C···C": 3.3, "Ti···C": 4.32}, "space_group": "P2_1/c", "hall_symbol": "-P 2ybc", "cell_Å_and_degrees": [16.296, 17.095, 23.022, 90.0, 134.126, 90.0], "fractional_sites": "Ti 0.6113 0.8136 0.0579; Ti 0.4053 0.6813 0.9443; Ti 0.9703 0.9383 0.5390; Ti 0.0080 0.5634 0.4493; F 0.7357 0.7935 0.0732; F 0.5798 0.9056 0.0048; F 0.4416 0.5878 0.9967; F 0.2932 0.7031 0.9421; F 0.5770 0.6975 0.0276; F 0.4407 0.7976 0.9708; F 0.0420 0.9662 0.6422; F 0.0483 0.8456 0.5725; F 0.9949 0.0529 0.5299; F 0.9172 0.6496 0.4164; F 0.9237 0.5313 0.3451; F 0.0032 0.4477 0.4687; C 0.5732 0.6927 0.2263; C 0.0381 0.6719 0.6780; C 0.6628 0.9881 0.1488; C 0.8705 0.8750 0.2325; C 0.5061 0.7593 0.8692; C 0.5257 0.5743 0.8963; C 0.4481 0.8863 0.0873; C 0.7886 0.7000 0.2223; C 0.2565 0.8111 0.7900; C 0.2976 0.5128 0.8380; C 0.5364 0.7092 0.1451; C 0.1268 0.6609 0.7701; C 0.6593 0.9018 0.1566; C 0.7542 0.8503 0.1945; C 0.4150 0.7068 0.8481; C 0.4248 0.6242 0.8609; C 0.5651 0.8564 0.1308; C 0.7188 0.7730 0.1919; C 0.3039 0.7300 0.8132; C 0.3208 0.5963 0.8346; C 0.6024 0.7768 0.1532; C 0.2460 0.6617 0.8051; C 0.6175 0.0300 0.2865; C 0.8415 0.8860 0.6003; C 0.8302 0.7617 0.4890; C 0.7894 0.0538 0.5226; C 0.7872 0.8552 0.3528; C 0.7462 0.0331 0.3634; C 0.8200 0.9037 0.5271; C 0.8164 0.8484 0.4787; C 0.7954 0.9795 0.4916; C 0.7936 0.8902 0.4153; C 0.7789 0.9709 0.4223; C 0.2989 0.7396 0.6520; C 0.1066 0.5876 0.3599; C 0.2111 0.4469 0.4858; C 0.0911 0.7373 0.4353; C 0.2635 0.5093 0.6378; C 0.1906 0.6901 0.6072; C 0.1398 0.5908 0.4389; C 0.1867 0.5276 0.4949; C 0.1328 0.6577 0.4725; C 0.2093 0.5557 0.5634; C 0.1760 0.6359 0.5496; H 0.6646 0.6774 0.2738; H 0.5233 0.6441 0.2201; H 0.5592 0.7445 0.2471; H 0.0527 0.7270 0.6615; H 0.9512 0.6740 0.6534; H 0.0415 0.6236 0.6481; H 0.6910 0.0025 0.1183; H 0.5787 0.0154 0.1136; H 0.7247 0.0150 0.2095; H 0.8664 0.9218 0.1976; H 0.9187 0.8257 0.2378; H 0.9195 0.8986 0.2938; H 0.5920 0.7410 0.9257; H 0.4933 0.8205 0.8762; H 0.5061 0.7581 0.8213; H 0.5989 0.6096 0.9179; H 0.5040 0.5333 0.8501; H 0.5524 0.5383 0.9468; H 0.4412 0.9014 0.1305; H 0.3817 0.8424 0.0452; H 0.4278 0.9394 0.0522; H 0.8288 0.6859 0.2842; H 0.8568 0.7058 0.2233; H 0.7354 0.6497 0.1837; H 0.2086 0.8234 0.7260; H 0.3248 0.8548 0.8279; H 0.1964 0.8198 0.7966; H 0.2707 0.4807 0.7854; H 0.2278 0.5070 0.8352; H 0.3743 0.4843 0.8937; H 0.5509 0.6561 0.1261; H 0.4439 0.7213 0.0980; H 0.1180 0.7077 0.7984; H 0.1112 0.6054 0.7855; H 0.5930 0.0762 0.2434; H 0.5670 0.0379 0.3016; H 0.5939 0.9731 0.2558; H 0.8915 0.9328 0.6458; H 0.8882 0.8305 0.6287; H 0.7596 0.8801 0.5836; H 0.7606 0.7329 0.4304; H 0.8266 0.7411 0.5323; H 0.9110 0.7419 0.5091; H 0.8585 0.0574 0.5891; H 0.7078 0.0583 0.5063; H 0.7966 0.1053 0.4978; H 0.8363 0.8003 0.3744; H 0.8205 0.8957 0.3362; H 0.6979 0.8417 0.2971; H 0.7934 0.0248 0.3455; H 0.7696 0.0914 0.3914; H 0.3756 0.7021 0.6885; H 0.3093 0.7822 0.6926; H 0.2953 0.7721 0.6089; H 0.0516 0.6373 0.3208; H 0.0599 0.5335 0.3264; H 0.1836 0.5901 0.3702; H 0.1670 0.4342 0.4230; H 0.1849 0.4024 0.5047; H 0.3035 0.4393 0.5230; H 0.1587 0.7689 0.4447; H 0.0669 0.7720 0.4617; H 0.0162 0.7342 0.3696; H 0.3577 0.5117 0.6803; H 0.2395 0.4470 0.6240; H 0.2408 0.5320 0.6699; H 0.1968 0.6569 0.6512; H 0.1160 0.7290 0.5747"}, "gas": {"Ti2(C11H17)2F6": {"search": "The learned potential OrbMol-v2 relaxed 40 shaken starts, with any groups turned, and no other isomer tried. DFT relaxed the shape that it has in the crystal's start, and the potential's lowest. They ended within 0.3 kJ/mol. One ring was then turned halfway to its next atom and it was relaxed again, which gained under 0.3 kJ/mol, if anything.", "ligand_atoms_at_bonding_distance": "Ti has 5 C and 4 F (×2)", "dipole_D": 0.09, "structure_Å": "Ti 0.311 1.266 1.253; Ti -0.358 -1.121 -0.967; F -0.859 2.662 1.151; F -0.202 0.792 2.939; F 0.111 -0.643 -2.663; F 0.841 -2.493 -0.888; F -0.331 0.888 -0.638; F 0.287 -0.740 0.923; C 4.324 0.512 -1.262; C -3.563 -2.778 -4.055; C 2.225 2.084 3.929; C 1.381 4.414 1.882; C -1.781 -2.935 1.529; C -2.940 -0.006 1.023; C 3.054 -0.452 2.232; C 1.690 3.287 -1.057; C -1.388 -4.336 -1.285; C -3.097 0.465 -2.116; C 2.851 0.315 -0.865; C -2.210 -2.238 -3.563; C 2.220 2.003 2.438; C 1.844 3.039 1.528; C -2.058 -2.313 0.198; C -2.553 -0.992 -0.030; C 2.609 0.862 1.672; C 2.002 2.537 0.199; C -1.867 -2.937 -1.072; C -2.650 -0.792 -1.441; C 2.482 1.195 0.288; C -2.225 -1.995 -2.087; H 4.516 1.556 -1.556; H 4.588 -0.138 -2.109; H 4.994 0.272 -0.422; H -3.813 -3.729 -3.559; H -3.544 -2.953 -5.141; H -4.374 -2.065 -3.838; H 1.558 2.876 4.297; H 1.896 1.138 4.381; H 3.242 2.301 4.298; H 0.989 4.461 2.907; H 0.584 4.752 1.205; H 2.216 5.131 1.807; H -0.970 -3.674 1.464; H -2.677 -3.457 1.908; H -1.491 -2.181 2.274; H -2.372 -0.147 1.954; H -4.009 -0.126 1.275; H -2.799 1.033 0.690; H 4.121 -0.415 2.511; H 2.921 -1.265 1.505; H 2.485 -0.715 3.136; H 2.522 3.960 -1.327; H 0.789 3.907 -0.938; H 1.519 2.605 -1.901; H -2.192 -5.056 -1.052; H -0.529 -4.567 -0.639; H -1.077 -4.503 -2.324; H -4.199 0.499 -2.189; H -2.692 0.539 -3.134; H -2.773 1.357 -1.559; H 2.207 0.530 -1.733; H 2.684 -0.744 -0.608; H -1.408 -2.949 -3.818; H -1.962 -1.304 -4.089"}, "TiC11F3H17 (the monomer)": {"search": "The learned potential OrbMol-v2 relaxed 40 shaken starts, with its groups turned and its ligands swung about the metal. DFT relaxed the shape that it has in the crystal's start, and the potential's lowest. They ended within 0.3 kJ/mol. One ring was then turned halfway to its next atom and it was relaxed again, which gained under 0.3 kJ/mol, if anything.", "net_unpaired_electrons": 0, "ligand_atoms_at_bonding_distance": "Ti has 5 C and 3 F", "dipole_D": 4.66, "structure_Å": "Ti -0.436 0.618 -0.841; F -1.225 -0.496 -2.026; F 0.594 1.734 -1.826; F -1.767 1.642 -0.172; C -1.370 -2.565 2.558; C 2.169 1.852 0.941; C 2.761 -0.481 -1.081; C -0.552 1.159 2.508; C 0.419 -2.666 -0.808; C -1.639 -1.613 1.381; C 1.312 0.640 0.759; C 1.582 -0.423 -0.162; C 0.102 0.332 1.449; C 0.539 -1.388 -0.042; C -0.388 -0.913 0.939; H -0.634 -3.335 2.280; H -2.294 -3.072 2.873; H -0.969 -2.015 3.423; H 2.503 2.255 -0.026; H 1.637 2.652 1.475; H 3.071 1.605 1.527; H 3.672 -0.762 -0.525; H 2.950 0.496 -1.551; H 2.620 -1.220 -1.880; H -0.202 0.853 3.509; H -1.645 1.050 2.485; H -0.326 2.228 2.389; H 0.901 -3.493 -0.258; H 0.899 -2.598 -1.794; H -0.632 -2.939 -0.972; H -2.068 -2.180 0.538; H -2.400 -0.871 1.673"}}}, "run_times": ["r²SCAN single point on a molecule, to choose its spin, in VASP, 2 runs (32 to 64 atoms): 65 to 98 s each on 16 vCPUs (AMD EPYC).", "rev-vdW-DF2 relaxation of a crystal and its cell in VASP, 5 runs (512 atoms): 6,899 to 11,267 s each on 32 vCPUs (AMD EPYC).", "single points on a crystal, up to r²SCAN+rVV10, in VASP (512 atoms): 3,087 s on 32 vCPUs (Intel Xeon).", "single points on a crystal, up to PBE0, in VASP (512 atoms): 8,211 s on 32 vCPUs (Intel Xeon).", "rev-vdW-DF2 single point on a molecule in its crystal's shape, in VASP, 3 runs (64 atoms): 280 to 459 s each on 16 vCPUs (AMD EPYC, Intel Xeon).", "a search of a molecule's shapes, with the learned potential OrbMol-v2, 3 runs (32 to 64 atoms): 125 to 449 s each on 8 vCPUs (AMD EPYC).", "rev-vdW-DF2 relaxation of a molecule in VASP, 6 runs (32 to 64 atoms): 668 to 4,703 s each on 16 vCPUs (AMD EPYC, Intel Xeon).", "single points on a molecule, up to r²SCAN+rVV10, in VASP, 2 runs (32 to 64 atoms): 249 to 1,022 s each on 16 vCPUs (AMD EPYC, Intel Xeon).", "single points on a molecule, up to PBE0, in VASP, 2 runs (32 to 64 atoms): 215 to 2,206 s each on 16 vCPUs (AMD EPYC)."]}